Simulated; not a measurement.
{"formula": "AuAl", "space_group": "Pnma", "property": "orbital make-up of the electronic states", "method": {"name": "r²SCAN, with Löwdin's projections of the states", "program": "our DFT code", "known_error": "In our tests on 61 crystals, our DFT code and VASP agreed within 0.05 eV on a centre and 1 point on a share nine times in ten, but another choice of orbitals often changes a share by 10 to 60% of itself, and typically moves a centre by 0.1 eV, or by 0.3 for an early metal's d and 0.7 for a metal's p."}, "notes": ["Our DFT code projects the states on free atoms' orbitals, made orthogonal by Löwdin's method, and our own script averages over energy, so counts and shares are approximate.", "A shell's centre is the mean energy of the middle 80% of its filled states, over all its element's atoms, and its marks are the means around their 10% and 90% points. Its count includes its share of the bonds, so a formally empty shell has one too.", "Energies are from the Fermi level, and states are counted down to −12 eV, or −17 for Al 3p. A shell may have gaps between its marks, so its centre is a mean and needn't be a level. Weight in a distant band can pull a mark far out, and the centre too.", "Densities of states are of both spins, and are converged to about 5%, except beside narrow peaks and in dips. Those at the Fermi level are averaged over about 0.1 eV, so beside a steep edge they take in its tail.", "The rest of the states lies in shells that aren't named, such as most elements' outer s, or in no orbital, as between the atoms. Most metals' empty p shells aren't projected on, so their neighbours' counts and shares take in part of that weight.", "These states are calculated without spin–orbit coupling, which would split Au 5d."], "structure": {"cell": {"a": 6.195, "b": 3.568, "c": 6.247}, "sites": [["Au", "4c", 0.0076, 0.25, 0.1875], ["Al", "4c", 0.1767, 0.25, 0.5737]], "relaxed_in": "r²SCAN", "starting_structure": "a calculated one from the Alexandria database"}, "values": {"filled_shells": {"Au 5d": {"electrons_per_atom": 9.6, "centre_eV": -5.95, "lower_mark_eV": -7.4, "upper_mark_eV": -4.4}, "Al 3p": {"electrons_per_atom": 2.3, "centre_eV": -4.44, "lower_mark_eV": -8.6, "upper_mark_eV": -0.9}}, "states_at_the_fermi_level_per_eV_per_atom": 0.23, "mean_states_per_eV_per_atom_in_ranges_from_the_fermi_level": {"−1.5 to 0 eV": 0.24, "−0.3 to 0 eV": 0.21, "0 to 0.3 eV": 0.25, "0 to 1.5 eV": 0.27}, "shares_at_the_fermi_level_percent": {"Al 3p": 50, "Au 5d": 12, "the rest": 38}, "states_at_the_fermi_level_per_eV_per_atom_of_its_element": {"Au 5d": 0.056, "Al 3p": 0.23}}, "ground_state": {"method": "r²SCAN", "program": "our DFT code", "energy_above_hull_meV_per_atom": 5, "magnetic_order": "none"}, "notes_on_the_results": {"notes": ["Within 1.5 eV of the Fermi level the density of states, per eV and atom and averaged over about 0.1 eV, is highest (0.35) at +1.30 eV. Within 1.5 eV of the Fermi level it is lowest (0.19) at −0.30 eV."]}, "run_times": {"this_property": ["Our DFT code, r²SCAN single point with density of states (8 atoms, 360 k-points, 2,178-point k-mesh for the density of states): 10 s on 16 vCPUs (AMD EPYC)."]}}